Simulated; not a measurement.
{"formula": "Bi2FeGaO6", "space_group": "Cm", "property": "piezoelectric response", "method": {"name": "r²SCAN+U (U = 2.5 eV on Fe), from the Berry phases and stresses of strained cells, the Born charges and the vibrations at Γ, at 0 K", "program": "dft", "known_error": "In our tests of r²SCAN on three crystals like wurtzite, d₃₃ was 2 to 20% from the measured one, and a soft crystal's coefficients, or those whose electrons' and atoms' parts largely cancel, can be much further off; none of those tests was on a magnet."}, "notes": ["The values leave out spin–orbit coupling.", "The remaining notes are on the crystal's structure and ground state.", "In our tests on oxides, the gap in r²SCAN with a U missed measured ones by 0.5 eV on average, and was about as often too wide as too narrow.", "With spin–orbit coupling a gap in r²SCAN+U is usually too narrow, so it needn't be nearer the real one than the gap without.", "r²SCAN+U can choose the wrong magnetic order, or give one to a crystal that really has none."], "caution": "Some of these results are doubtful; see the notes after them.", "values": {"largest_longitudinal_e_C_per_m2": null, "largest_longitudinal_d_pC_per_N": null, "largest_shear_d_pC_per_N": null, "size_of_hydrostatic_d_pC_per_N": null, "largest_longitudinal_g_mV_m_per_N": null, "largest_thickness_coupling_k2_percent": null, "largest_shear_thickness_coupling_k2_percent": null, "largest_clamped_film_e31f_C_per_m2": null, "largest_harvesting_figure_GPa": null, "e_C_per_m2": null, "d_pC_per_N": null}, "structure": {"cell": {"a": 9.554, "b": 7.333, "c": 3.809, "beta": 93.58}, "sites": [["Bi", "4b", 0, 0.2497, 0], ["Fe", "2a", 0.285, 0, 0.4309], ["Ga", "2a", 0.7839, 0, 0.4304], ["O", "2a", 0.092, 0, 0.3791], ["O", "2a", 0.3503, 0, 0.9337], ["O", "2a", 0.5923, 0, 0.3797], ["O", "2a", 0.8481, 0, 0.93], ["O", "4b", 0.3571, 0.2542, 0.4254]], "relaxed_in": "r²SCAN+U (U = 2.5 eV on Fe)", "starting_structure": "a calculated one from the Alexandria database"}, "ground_state": {"method": "r²SCAN+U", "program": "dft", "energy_above_hull_meV_per_atom": 21, "magnetic_order": "antiferromagnetic"}, "notes_on_the_results": {"notes": ["Those differ slightly, which adds to the error of any difference between the runs, and can by itself fail a check.", "No reliable coefficients were found. A vibration at Γ is imaginary, at 41i cm⁻¹, so in r²SCAN+U the crystal would distort, unless zero-point motion or heat holds it. The response to a strain is given only at a minimum. That vibration's kinetic energy is 65% Bi and 32% O. Moving the atoms along the vibration at 41i cm⁻¹ would lower the space group to P1."]}, "run_times": {"this_property": ["r²SCAN+U finite-difference Γ-point phonons with their ground state (20 atoms, 60 k-points, spin-polarised): 8.2 min on 16 vCPUs (Intel Xeon).", "r²SCAN+U single point with Berry-phase polarisation, 37 runs (20 atoms, 5×5×5 k-mesh, spin-polarised): 24 to 76 s each on 16 vCPUs (Intel Xeon), summing to 30 min.", "HSE06 single point (20 atoms, 16 k-points, spin-polarised): 28 s on 16 vCPUs (Intel Xeon).", "HSE06 DFPT permittivity and Born charges with their ground state (20 atoms, 16 k-points, spin-polarised): 20 min on 32 vCPUs (Intel Xeon).", "PBEsol+U single point (20 atoms, 36 k-points, spin-polarised): 25 s on 4 vCPUs (Intel Xeon).", "PBEsol+U single point (20 atoms, 144 k-points, spin-polarised): 18 s on 16 vCPUs (Intel Xeon).", "PBEsol+U single point with band energies, 2 runs (20 atoms, 144 k-points, spin-polarised): 23 s (bands at 5 k-points) and 45 s (bands at 77 k-points) on 16 vCPUs (Intel Xeon).", "PBEsol+U DFPT permittivity and Born charges with their ground state (20 atoms, 16 k-points, spin-polarised): 1.9 min on 16 vCPUs (Intel Xeon).", "PBEsol+U DFPT permittivity and Born charges with their ground state (20 atoms, 60 k-points, further k-points of its own for the field's response, spin-polarised): 36 s on 16 vCPUs (AMD EPYC).", "Together these used 22 vCPU-hours."]}}